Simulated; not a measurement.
{"formula": "LaYPdPt", "space_group": "Amm2", "property": "optical response and colour of a metal", "method": {"name": "r²SCAN", "program": "dft", "known_error": "In our tests on 21 metals, its reflectance near 633 nm missed the measured one by 4 percentage points in the median, but by 19 to 28 in copper, TiN and AuAl₂, and in an earlier test by 38 in VN."}, "notes": ["The spectrum is that of independent particles, without local fields or spin–orbit coupling. The free electrons' damping isn't calculated, but taken as 0.1 eV. The transitions between bands are smeared by 0.1 eV, and their lifetimes, which would smooth peaks and dips, are left out.", "A reflectance is a flat surface's at normal incidence, and the colour is that of its mirror reflection in daylight. They and ε are means over polarisations. The film is free-standing and has that mean ε, and the sunlight is AM1.5G. The sphere is far smaller than the wavelength, and a value for a range is a mean over photon energy. The dip is the lowest clear local minimum from 390 to 750 nm, and its place is only rough.", "r²SCAN misplaces the f levels of La, so the transitions from or to them are unreliable.", "The lowest plasmon is taken as the first energy at which ε₁ rises through zero with an ε₂ under 2, or under 5 if that zero is sharp. The strongest peak of energy loss can lie far higher. Over 8 eV ε₁ often grazes zero, so the plasmon can be many eV wide, and another zero could have counted. Its energy hasn't been tested against measurement."], "values": {"unscreened_plasma_energy_of_free_electrons_eV": 4.43, "least_unscreened_plasma_energy_over_polarisations_eV": 3.51, "polarisation_of_plasmon_and_onset": "along a", "lowest_plasmon_eV": 11.67, "interband_onset_eV": null, "reflectance_percent": {"450 nm": 44, "550 nm": 46, "633 nm": 46, "650 nm": 45}, "permittivity_at_633_nm": {"ε1": 4.2, "ε2": 15}, "dip_in_reflectance": {"wavelength_nm": 720, "reflectance_percent": 43}, "interband_ε2": {"0.5 eV": 55, "0.75 eV": 42, "1 eV": 20, "1.25 eV": 13, "1.5 eV": 11, "2 eV": 15, "3 eV": 12, "5 eV": 8.6}, "colour_CIELAB": {"L*": 74, "a*": 1, "b*": 2, "C*": 2}, "sunlight_absorbed_by_an_opaque_piece_percent": 46, "daylight_through_a_10_nm_film_percent": 31, "width_of_hyperbolic_range_eV": 0.0, "absorption_of_a_small_sphere_in_water_um2_per_um3": {"400 to 700 nm": 17, "700 to 1350 nm": 8.8}, "mean_interband_ε2_from_800_to_2500_nm": 27}, "structure": {"cell": {"a": 4.568, "b": 3.842, "c": 10.829}, "sites": [["La", "2a", 0, 0, 0], ["Y", "2b", 0.5, 0, 0.2724], ["Pd", "2b", 0.5, 0, 0.5529], ["Pt", "2a", 0, 0, 0.7273]], "relaxed_in": "r²SCAN", "starting_structure": "a calculated one from the Alexandria database"}, "ground_state": {"method": "r²SCAN", "program": "dft", "energy_above_hull_meV_per_atom": 20, "magnetic_order": "none"}, "notes_on_the_results": {"notes": ["The free electrons' plasma energy is 4.43 eV (5.1 along a, 4.6 along b and 3.5 along c). The plasmon is given for light polarised along a, where the crystal conducts best. That polarisation's ε₁ first rises through zero at 1.56 eV, but with an ε₂ of 9.9 that is too damped to count as a plasmon. The lowest zero that is sharp, or has little loss, is the plasmon at 11.67 eV.", "Up to 8 eV, the mean ε₂ of the transitions between bands has a local peak of 16 at 2.1 eV. For light polarised along a, the ε₂ of the transitions between bands is already over 1 at 0.3 eV, the lowest energy that is looked at, so no onset is given. A clear window, in which it stays under 1 just above the plasmon, is looked for only where the plasmon lies under 5 eV.", "At 633 nm, depending on the polarisation, it reflects 48% along a, 44% along b and 46% along c, a contrast of 5 points by the unrounded values.", "Between 0.5 and 5 eV, a small sphere of it in water absorbs with its most prominent peak at 1.48 eV, where its cross-section for each volume is 14 μm² per μm³ and ε is −2.9 + 8.8i for the polarisation that absorbs most. By 5 eV that cross-section has risen further, to 57. The sphere's plasmon needs ε₁ near −3.5 and a small ε₂.", "From 2.84 eV to 3.61 eV, ε₁ is negative for one polarisation and positive for another, and that is the widest of several such stretches. But to count as hyperbolic it has to be larger in size than ε₂ in both, and no such range is 0.05 eV wide. Within that stretch it comes nearest at 3.37 eV, where ε is −1.5 + 11i along a, 0.34 + 9.2i along b and 1.6 + 12i along c."]}, "run_times": {"this_property": ["r²SCAN single point with independent-particle optics (4 atoms, 648 k-points, 324-point k-mesh for the optics, 86 bands, k·p interpolation between the k-points): 53 s on 4 vCPUs (AMD EPYC)."]}}